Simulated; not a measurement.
{"formula": "Na(NH3)2Br", "space_group": "C2/c", "property": "orbital make-up of the electronic states", "method": {"name": "r²SCAN+rVV10, with Löwdin's projections of the states", "program": "our DFT code", "known_error": "In our tests on 61 crystals, our DFT code and VASP agreed within 0.05 eV on a centre and 1 point on a share nine times in ten, but another choice of orbitals often changes a share by 10 to 60% of itself, and typically moves a centre by 0.1 eV, or by 0.3 for an early metal's d and 0.7 for a metal's p."}, "notes": ["Our DFT code projects the states on free atoms' orbitals, made orthogonal by Löwdin's method, and our own script averages over energy, so counts and shares are approximate.", "A shell's centre is the mean energy of the middle 80% of its filled states, over all its element's atoms, and its marks are the means around their 10% and 90% points. Its count includes its share of the bonds, so a formally empty shell has one too.", "What a shell has below the lowest energy that is counted, as in the 2s bands of N, O and F, is left out, so its count can be short.", "Energies are from the valence-band top, and states are counted down to −12 eV. A shell may have gaps between its marks, so its centre is a mean and needn't be a level. Weight in a distant band can pull a mark far out, and the centre too.", "The shares of the highest filled and the lowest empty state are means over any states that are degenerate with them. Those within 0.3 eV can differ, since a flatter band nearby can outweigh that state.", "These states are calculated without spin–orbit coupling, which would split Br 4p.", "The remaining notes are on the crystal's structure and ground state.", "The gap in r²SCAN+rVV10 is typically 20 to 30% too narrow, by our tests."], "caution": "Some of these results are doubtful; see the notes after them.", "structure": {"cell": {"a": 10.961, "b": 7.399, "c": 6.039, "beta": 102.9}, "sites": [["Na", "4e", 0, 0.1888, 0.25], ["N", "8f", 0.1805, 0.3852, 0.3086], ["H", "8f", 0.1384, 0.4935, 0.762], ["H", "8f", 0.2335, 0.4022, 0.468], ["H", "8f", 0.2569, 0.1377, 0.7897], ["Br", "4e", 0, 0.8027, 0.25]], "relaxed_in": "r²SCAN+rVV10", "starting_structure": "a calculated one from the Alexandria database"}, "values": {"filled_shells": {"N 2p": {"electrons_per_atom": 4.4, "centre_eV": -4.0, "lower_mark_eV": -6.2, "upper_mark_eV": -0.8}, "H 1s": {"electrons_per_atom": 0.5, "centre_eV": -5.77, "lower_mark_eV": -6.3, "upper_mark_eV": -4.8}, "Br 4p": {"electrons_per_atom": 5.7, "centre_eV": -0.45, "lower_mark_eV": -1.2, "upper_mark_eV": -0.1}}, "shares_within_0.3_eV_of_the_valence_band_top_percent": {"Br 4p": 86, "N 2p": 12, "the rest": 2}, "shares_within_0.3_eV_of_the_conduction_band_bottom_percent": {"H 1s": 24, "N 2p": 2, "Br 4p": 1, "the rest": 73}, "shares_of_the_highest_filled_state_percent": {"Br 4p": 69, "N 2p": 29, "the rest": 2}, "shares_of_the_lowest_empty_state_percent": {"H 1s": 23, "N 2p": 1, "the rest": 76}}, "ground_state": {"method": "r²SCAN+rVV10", "program": "our DFT code", "energy_above_hull_meV_per_atom": 7, "magnetic_order": "none"}, "notes_on_the_results": {"notes": ["The rest of the states lies in shells that aren't named, such as most elements' outer s, or in no orbital, as between the atoms. At the conduction-band bottom it is so large that the named shells are a poor description. Most metals' empty p shells aren't projected on, so their neighbours' counts and shares take in part of that weight."]}, "run_times": {"this_property": ["Our DFT code, r²SCAN+rVV10 single point with density of states (20 atoms, 80 k-points, 810-point k-mesh for the density of states): 29 s on 16 vCPUs (Intel Xeon)."]}}